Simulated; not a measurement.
{"formula": "Ti6FeGe2", "space_group": "P-62m", "property": "orbital make-up of the electronic states", "method": {"name": "r²SCAN, with Löwdin's projections of the states", "program": "our DFT code", "known_error": "In our tests on 61 crystals, our DFT code and VASP agreed within 0.05 eV on a centre and 1 point on a share nine times in ten, but another choice of orbitals often changes a share by 10 to 60% of itself, and typically moves a centre by 0.1 eV, or by 0.3 for an early metal's d and 0.7 for a metal's p."}, "notes": ["Our DFT code projects the states on free atoms' orbitals, made orthogonal by Löwdin's method, and our own script averages over energy, so counts and shares are approximate.", "A shell's centre is the mean energy of the middle 80% of its filled states, over all its element's atoms, and its marks are the means around their 10% and 90% points. Its count includes its share of the bonds, so a formally empty shell has one too.", "Energies are from the Fermi level, and states are counted down to −12 eV, or −17 for Ti 3d, Ge 4s and Ge 4p. A shell may have gaps between its marks, so its centre is a mean and needn't be a level. Weight in a distant band can pull a mark far out, and the centre too.", "Densities of states are of both spins, and are converged to about 5%, except beside narrow peaks and in dips. Those at the Fermi level are averaged over about 0.1 eV, so beside a steep edge they take in its tail.", "The rest of the states lies in shells that aren't named, such as most elements' outer s, or in no orbital, as between the atoms. Most metals' empty p shells aren't projected on, so their neighbours' counts and shares take in part of that weight.", "The remaining notes are on the crystal's structure and ground state.", "r²SCAN puts the magnetic metals Cr, Fe and Co too low in energy beside many of their compounds, so one that has been made can seem unstable, most of all where that element is among its competing phases."], "caution": "The crystal's structure or ground state is in some doubt; see the notes after the results.", "structure": {"cell": {"a": 7.203, "c": 3.13}, "sites": [["Ti", "3f", 0.4001, 0, 0], ["Ti", "3g", 0.7497, 0, 0.5], ["Fe", "1a", 0, 0, 0], ["Ge", "2d", "1/3", "2/3", 0.5]], "relaxed_in": "r²SCAN", "starting_structure": "a guess, made by putting other elements into a known structure and scaling its cell"}, "values": {"filled_shells": {"Ti 3d": {"electrons_per_atom": 2.9, "centre_eV": -1.42, "lower_mark_eV": -3.5, "upper_mark_eV": -0.2}, "Fe 3d": {"electrons_per_atom": 7.0, "centre_eV": -1.94, "lower_mark_eV": -2.8, "upper_mark_eV": -0.8}, "Ge 4s": {"electrons_per_atom": 1.4, "centre_eV": -9.05, "lower_mark_eV": -10.3, "upper_mark_eV": -5.6}, "Ge 4p": {"electrons_per_atom": 3.2, "centre_eV": -3.08, "lower_mark_eV": -5.0, "upper_mark_eV": -1.3}}, "states_at_the_fermi_level_per_eV_per_atom": 0.77, "mean_states_per_eV_per_atom_in_ranges_from_the_fermi_level": {"−1.5 to 0 eV": 1.01, "−0.3 to 0 eV": 1.13, "0 to 0.3 eV": 0.6, "0 to 1.5 eV": 0.81}, "shares_at_the_fermi_level_percent": {"Ti 3d": 74, "Fe 3d": 11, "Ge 4p": 4, "the rest": 11}, "states_at_the_fermi_level_per_eV_per_atom_of_its_element": {"Ti 3d": 0.86, "Fe 3d": 0.75, "Ge 4s": 0.005, "Ge 4p": 0.13}}, "ground_state": {"method": "r²SCAN", "program": "our DFT code", "energy_above_hull_meV_per_atom": 47, "magnetic_order": "antiferromagnetic"}, "notes_on_the_results": {"notes": ["Within 1.5 eV of the Fermi level the density of states, per eV and atom and averaged over about 0.1 eV, is highest (1.35) at −0.55 eV. It stays above half of that from −1.08 to +0.08 eV. Within 1.5 eV of the Fermi level it is lowest (0.38) at −1.20 eV.", "The remaining notes are on the crystal's structure and ground state.", "DFT often gives a metal weak moments that the real one lacks, so this one's may not be real."]}, "run_times": {"this_property": ["Our DFT code, r²SCAN single point with density of states (18 atoms, 7×7×7 k-mesh, 12×12×12 k-mesh for the density of states, spin-polarised): 4.0 min on 16 vCPUs (AMD EPYC)."]}}